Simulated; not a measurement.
{"formula": "Ac2Hg3O6", "space_group": "C2/m", "property": "Bader charges", "method": {"name": "r²SCAN, with Bader's analysis of the density", "program": "our DFT code", "known_error": "In our tests on over 100 crystals, our DFT code's and VASP's mean charges of an element differed by 0.01 e in the median, and by about 0.3 e at most, in perchlorates, where our DFT code's match a calculation with all the electrons."}, "notes": ["A Bader charge is not an oxidation state: in a salt it's usually smaller, and in an alloy it also counts how the atoms share the space.", "Our own script averages the atoms' charges, and gives any maximum of the density on a bond between two like atoms of a non-metal or metalloid to those atoms.", "The values leave out spin–orbit coupling.", "The remaining notes are on the crystal's structure and ground state.", "The gap in r²SCAN is typically 20 to 30% too narrow, by our tests."], "structure": {"cell": {"a": 15.284, "b": 4.09, "c": 6.743, "beta": 92.5}, "sites": [["Hg", "2a", 0, 0, 0], ["Hg", "4i", 0.3303, 0, 0.9136], ["Ac", "4i", 0.1335, 0, 0.5641], ["O", "4i", 0.0188, 0, 0.2916], ["O", "4i", 0.3073, 0, 0.6217], ["O", "4i", 0.3474, 0, 0.205]], "relaxed_in": "r²SCAN", "starting_structure": "a calculated one from the Alexandria database"}, "values": {"mean_charges_e": {"Hg": 0.82, "Ac": 2.33, "O": -1.19}, "mean_basin_volumes_Å3": {"Hg": 23.7, "Ac": 22.3, "O": 15.8}}, "ground_state": {"method": "r²SCAN", "program": "our DFT code", "energy_above_hull_meV_per_atom": 0, "magnetic_order": "none"}, "run_times": {"this_property": ["Our DFT code, r²SCAN single point with Bader charges (11 atoms, 200 k-points): 45 s on 4 vCPUs (Intel Xeon)."]}}